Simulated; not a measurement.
{"formula": "La2CuPtO6", "space_group": "C2/m", "property": "magnetic ordering temperature, exchange couplings and magnons", "method": {"name": "r²SCAN+U (U = 3 eV on Cu) fit to collinear orders' energies, with a classical Monte Carlo", "program": "The DFT code and UppASD 6.0.2", "known_error": "Our tests had too few crystals with such spins to give its error."}, "notes": ["These values belong to the calculated collinear order, which may well not be the real one, and another order would have others.", "The couplings are from the energies of collinear orders, with the relaxed crystal held. 18 runs were made, in cells of up to 40 atoms. The k-meshes have 18 to 50 points.", "Without a U, this fit gave KCuF₃ five times its measured temperature, so with spins on Cu its temperatures may be far too high.", "The model leaves out anisotropy, which can hold a collinear order against a small gain.", "The Curie–Weiss temperature is much rougher than an ordering temperature, and can have the wrong sign where couplings compete.", "A coupling's neighbours are the number of such pairs that an atom of its first site has, on average.", "With the same couplings, quantum spins S would have mean-field and Curie–Weiss temperatures (S + 1)/S times as large as these classical ones.", "With a U the couplings and magnons may still be too strong. Classical spins order too low, which can hide that in the temperature.", "The values leave out spin–orbit coupling.", "The remaining notes are on the crystal's structure and ground state.", "In our tests on ten oxides and oxychlorides of divalent Cu, the gap in r²SCAN with a U missed measured ones by 0.4 eV on average, and was from 1.0 too narrow to 0.4 too wide.", "r²SCAN+U can choose the wrong magnetic order, or give one to a crystal that really has none.", "Where Cu is beyond divalent, the gap and the moments can be false: r²SCAN with a U gave both to LaCuO₃, whose films are paramagnetic metals (Wang et al., arXiv:2504.07369, 2025)."], "caution": "Some of these results are doubtful; see the notes after them.", "values": {"neel_temperature_K": null, "mean_field_temperature_K": null, "curie_weiss_temperature_K": -4.7, "model_keeps_the_order": false, "magnon_bandwidth_meV": null, "mean_spins_with_what_they_induce_μB": {"Cu": 1.0}, "chief_couplings": [{"pair": "Cu–Cu", "distance_Å": 5.41, "neighbours": 2, "spins": "parallel", "J_meV": 0.4}, {"pair": "Cu–Cu", "distance_Å": 5.54, "neighbours": 2, "spins": "opposed", "J_meV": -1.7}, {"pair": "Cu–Cu", "distance_Å": 5.77, "neighbours": 4, "spins": "parallel", "J_meV": 0.07}, {"pair": "Cu–Cu", "distance_Å": 7.75, "neighbours": 4, "spins": "opposed", "J_meV": 0.28}]}, "structure": {"cell": {"a": 9.981, "b": 5.413, "c": 5.542, "beta": 122.47}, "sites": [["La", "4i", 0.2521, 0, 0.7653], ["Cu", "2a", 0, 0, 0], ["Pt", "2d", 0, 0.5, 0.5], ["O", "4i", 0.2649, 0, 0.3529], ["O", "8j", 0.0583, 0.2496, 0.8121]], "relaxed_in": "r²SCAN+U (U = 3 eV on Cu)", "starting_structure": "a calculated one from the Alexandria database"}, "ground_state": {"method": "r²SCAN+U", "program": "dft", "energy_above_hull_meV_per_atom": 10, "magnetic_order": "antiferromagnetic"}, "notes_on_the_results": {"notes": ["They are fitted to E = −Σ J e·e over pairs of unit vectors, so a positive J favours parallel spins. There are 6 couplings, out to 8.4 Å, which take in those of longer bonds. Of the couplings, 2 are too small to tell from none, and taken as none. The fit misses the energies by 0.03 meV per spin, where those energies span 4.5 meV per spin. One of the orders lies 0.20 meV per spin below the calculated order.", "All of one atom's couplings add up to: Cu +3.35 meV. In such a sum each counts as positive where it favours this order. In the model, parallel spins lie 2.3 meV per spin above this order, with the structure held.", "Cooled in UppASD, the model ends in a spiral or canted state, 0.20 meV per spin below this order. That gain is 10.5% of the cooled state's energy. In that state the Cu–Cu pairs at 5.41 Å that are parallel in this order have a mean cosine of −0.92, and the Cu–Cu pairs at 7.75 Å that are opposed in this order have a mean cosine of +0.92.", "In a classical Monte Carlo (UppASD) the cooled state orders at 4.7 K, against 14 K in mean field. Since that state isn't the collinear order that was calculated, neither of its temperatures is given as a value. In one direction its order has next to no stiffness, since its layers or chains are hardly coupled or since couplings cancel, and a lone layer or chain of such spins never quite orders. So the Monte Carlo's figure is only an estimate: the temperature at which the order spreads across the finite sample that was simulated, or across one of its layers. Whether and where the real crystal orders would depend on its anisotropy and on quantum fluctuations, which are left out.", "The remaining notes are on the crystal's structure and ground state.", "The crystal lies 10 meV per atom above another structure of this formula, one built by analogy with a form of La₂CuSnO₆, in space group P2_1/m."]}, "run_times": {"this_property": ["r²SCAN+U single point, 6 runs (20 atoms, spin-polarised): from 29 s (36 k-points) to 71 s (50 k-points) on 4 vCPUs, summing to 4.4 min.", "r²SCAN+U single point, 12 runs (spin-polarised): from 10 s (20 atoms, 36 k-points) to 24 s (40 atoms, 24 k-points) on 16 vCPUs (AMD EPYC), summing to 3.2 min.", "UppASD, classical Heisenberg Monte Carlo temperature scan with the model's ground state (2 spins and 12 couplings per cell, supercells of some thousands of spins): 27 s on 16 vCPUs (AMD EPYC).", "Together these used 77 vCPU-minutes."]}}